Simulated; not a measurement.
{"material": "amorphous Ta₅₆Ti₄₄ oxide", "family": "amorphous high-κ oxides", "design": {"base": "Ta", "second": "Ti", "second_percent": 44, "third": null, "third_percent": 0, "fourth": null, "fourth_percent": 0, "nitrogen": 0}, "nominal_atomic_percent": {"O": 69.51, "Ta": 17.07, "Ti": 13.41}, "method": "One cell of this glass, which learned potentials quenched from the melt and DFT then relaxed. One cell's values scatter about the glass's. Springs kept the hot anions from pairing. So fast a quench leaves more disorder than a real glass has, and the composition may really crystallise or unmix. VASP then calculated the cells in r²SCAN+rVV10 at one k-point, without spin. A cell counts as relaxed if no force is over 0.15 eV/Å. A learned potential proposes how the ions follow a strain or a field, and directions in which it slides are pinned. That can leave one cell's modulus a fifth too high. The moduli are Voigt's averages, an upper bound. Neighbours are counted within 1.32 times the cation's usual distance to its three nearest anions, and their means are over the cations. The mean bond length averages each kind of bond's median. The formation energy is from the elements' crystals and molecules, whose runs had their own cutoff and k-meshes, with no correction. The electrons' responses are plain r²SCAN's. The spectrum is of independent electrons on a finer mesh, with the empty bands raised by HSE06's shift. Tauc's line is fitted where α is 30,000 to 200,000 per cm, and no gap is given where it ends well below the cells' lowest transitions. The index is at 633 nm, from ε∞ in a finite field, with that spectrum's dispersion.", "check_against_measurements": {"summary": "Against measurements on dense films and bulk glasses of oxides and oxynitrides, this method's mean error, and its root-mean-square error in a change, were: density 1% low and 5% (45 cases); Young's modulus 18% low and 21% (29 cases); index 1% high and 3% (34 cases); dielectric constant κ 3% low and 37% (76 cases); Tauc gap 13% low and 23% (31 cases, and 1 with no value). Over amorphous materials of all sorts, they were 1% high and 2% for 50 bond lengths, and 1% high and 13% for 53 coordination numbers. No formation energy or thermal conductivity was compared.", "properties": {"density": {"bar": "met", "least_change_taken_as_resolved": "12%"}, "Young's modulus": {"bar": "missed, with an error in a change of 21% (23% among films), against a bar of 11% and 64% for predicting no change", "least_change_taken_as_resolved": "26%"}, "refractive index": {"bar": "missed, with an error in a change of 4.1% among films, against a bar of 3.5% and 19% for predicting no change", "least_change_taken_as_resolved": "7%"}, "dielectric constant κ": {"bar": "missed, with an error in a change of 37% (45% among films), against a bar of 15% and 90% for predicting no change", "least_change_taken_as_resolved": "57%"}, "Tauc gap": {"bar": "missed, with an error in a change of 23%, against a bar of 9% and 39% for predicting no change", "least_change_taken_as_resolved": "26%"}, "mean bond length": {"bar": "missed, with an error in a change of 2.7% among films, against a bar of 2% and 22% for predicting no change", "least_change_taken_as_resolved": "4%"}, "mean coordination number": {"bar": "missed, with an error in a change of 13% (15% among films), against a bar of 10% and 69% for predicting no change", "least_change_taken_as_resolved": "17%"}}}, "atoms_in_the_cell": {"O": 71, "Ta": 18, "Ti": 13}, "density_g_per_cm3": 6.399, "youngs_modulus_gpa": 112.373, "mean_coordination": 5.71, "mean_bond_length_angstrom": 1.952, "formation_energy_ev_per_atom": -3.108, "bulk_modulus_gpa": 92.243, "shear_modulus_gpa": 43.322, "failures": [], "structure_from_the_learned_potential": {"cubic_cell_side_angstrom": 10.998, "positions_angstrom": {"O": [[7.558, 3.687, 10.322], [10.718, 5.533, 8.893], [8.028, 7.938, 1.365], [6.672, 10.48, 8.099], [3.949, 5.842, 1.54], [0.823, 3.627, 5.694], [9.467, 5.842, 2.842], [5.438, 9.596, 4.976], [9.223, 5.92, 5.721], [0.052, 2.821, 3.066], [2.415, 9.283, 5.71], [7.946, 5.974, 9.083], [4.402, 8.272, 7.591], [6.828, 8.008, 6.712], [1.349, 0.32, 9.646], [7.13, 5.437, 4.252], [10.244, 7.357, 10.776], [1.815, 1.561, 7.465], [8.33, 10.392, 2.663], [0.694, 9.401, 0.485], [9.817, 1.742, 1.006], [10.38, 2.526, 9.077], [1.592, 1.175, 4.731], [1.767, 2.921, 10.539], [9.609, 10.749, 8.532], [10.811, 8.327, 5.104], [4.131, 10.949, 6.892], [4.246, 1.287, 3.6], [3.765, 1.798, 9.038], [7.915, 3.679, 7.54], [1.924, 4.029, 8.106], [5.157, 4.479, 10.705], [3.062, 7.619, 3.18], [1.051, 5.818, 4.264], [1.146, 6.609, 1.875], [1.94, 4.046, 1.862], [0.693, 10.457, 6.894], [10.295, 0.414, 4.187], [8.228, 8.527, 9.481], [4.995, 9.838, 2.208], [7.087, 4.972, 1.621], [4.719, 7.027, 5.115], [2.821, 8.125, 0.349], [6.504, 5.458, 6.848], [5.26, 3.429, 8.122], [5.038, 3.63, 2.722], [3.218, 4.532, 4.343], [10.652, 4.035, 0.174], [3.688, 5.075, 6.785], [10.691, 8.75, 2.606], [9.311, 10.209, 0.195], [2.428, 10.061, 2.682], [2.463, 5.791, 10.145], [1.598, 8.636, 8.587], [7.139, 1.993, 1.561], [1.497, 6.635, 6.639], [9.113, 3.233, 4.857], [1.971, 1.284, 1.491], [3.661, 2.36, 5.982], [10.21, 1.634, 6.519], [6.864, 10.319, 0.258], [8.644, 9.755, 5.707], [4.421, 1.792, 0.82], [6.211, 3.152, 5.165], [3.436, 10.616, 10.94], [5.429, 7.728, 0.042], [8.153, 1.208, 10.186], [6.049, 7.598, 2.802], [8.565, 7.793, 4.144], [5.17, 6.084, 8.905], [9.926, 7.915, 7.48]], "Ta": [[1.724, 8.422, 1.936], [1.035, 8.424, 6.661], [1.125, 4.548, 9.697], [2.475, 5.519, 2.777], [5.456, 9.641, 6.867], [3.735, 0.356, 2.077], [4.249, 6.234, 10.734], [8.01, 10.367, 9.45], [9.456, 6.994, 9.104], [9.568, 9.785, 4.041], [10.979, 0.984, 8.004], [7.792, 4.213, 5.641], [6.635, 4.51, 8.735], [2.349, 0.306, 6.119], [1.976, 9.6, 10.156], [9.257, 2.818, 10.532], [6.017, 3.498, 1.2], [4.939, 6.48, 6.91]], "Ti": [[7.646, 6.312, 2.81], [4.58, 2.975, 4.437], [2.967, 1.483, 10.545], [6.291, 8.779, 1.202], [0.74, 2.655, 1.46], [10.839, 2.259, 4.791], [10.225, 6.506, 4.289], [1.927, 4.972, 5.794], [8.196, 0.513, 1.2], [3.514, 3.008, 7.67], [9.702, 8.636, 0.951], [8.494, 7.955, 6.066], [4.741, 8.317, 3.82]]}}, "structure_relaxed_by_dft": {"cubic_cell_side_angstrom": 10.918, "positions_angstrom": {"O": [[7.483, 3.733, 10.302], [10.581, 5.375, 8.663], [7.968, 7.873, 1.402], [6.717, 10.305, 8.11], [3.97, 5.8, 1.54], [0.757, 3.567, 5.676], [9.368, 5.723, 2.834], [5.44, 9.548, 4.935], [9.164, 5.85, 5.723], [0.048, 2.908, 3.056], [2.496, 9.271, 5.554], [7.833, 6.034, 8.989], [4.371, 8.254, 7.546], [6.766, 7.912, 6.656], [1.381, 0.299, 9.562], [7.029, 5.401, 4.285], [10.258, 7.057, 10.705], [1.825, 1.573, 7.415], [8.064, 10.331, 2.74], [0.652, 9.209, 0.32], [9.724, 1.813, 1.019], [10.367, 2.528, 9.017], [1.549, 1.188, 4.638], [1.756, 2.893, 10.418], [9.626, 10.626, 8.52], [10.797, 8.238, 4.969], [4.159, 10.907, 6.894], [4.19, 1.236, 3.622], [3.796, 1.752, 8.985], [7.874, 3.677, 7.558], [1.934, 4.027, 7.983], [5.105, 4.484, 10.575], [2.982, 7.561, 3.128], [1.049, 5.718, 4.261], [1.092, 6.524, 1.911], [1.989, 4.033, 1.806], [0.767, 10.392, 6.812], [10.201, 0.401, 4.038], [8.459, 8.488, 9.736], [4.902, 9.755, 2.218], [6.953, 4.996, 1.625], [4.592, 6.986, 5.068], [2.821, 8.008, 0.321], [6.432, 5.412, 6.821], [5.248, 3.375, 8.06], [4.984, 3.608, 2.741], [3.162, 4.438, 4.338], [10.585, 4.069, 0.166], [3.718, 4.961, 6.708], [10.52, 8.702, 2.448], [9.3, 10.274, 0.317], [2.321, 9.968, 2.644], [2.389, 5.748, 10.059], [1.643, 8.557, 8.45], [7.086, 2.035, 1.537], [1.586, 6.615, 6.569], [9.006, 3.173, 4.809], [1.928, 1.294, 1.486], [3.588, 2.279, 5.93], [10.089, 1.549, 6.452], [6.831, 10.283, 0.293], [8.628, 9.663, 5.657], [4.381, 1.808, 0.856], [6.161, 3.078, 5.203], [3.431, 10.533, 10.906], [5.419, 7.727, 0.035], [8.098, 1.257, 10.06], [5.981, 7.571, 2.826], [8.507, 7.706, 4.11], [5.065, 6.08, 8.845], [9.888, 7.883, 7.411]], "Ta": [[1.606, 8.342, 1.894], [1.102, 8.414, 6.505], [1.079, 4.495, 9.588], [2.489, 5.483, 2.802], [5.464, 9.593, 6.828], [3.64, 0.357, 2.07], [4.152, 6.29, 10.671], [8.038, 10.334, 9.468], [9.446, 6.882, 8.996], [9.457, 9.687, 3.928], [0.013, 0.985, 7.939], [7.725, 4.162, 5.669], [6.521, 4.534, 8.739], [2.411, 0.381, 6.008], [2.019, 9.489, 10.022], [9.179, 2.849, 10.448], [5.923, 3.499, 1.169], [4.883, 6.45, 6.85]], "Ti": [[7.552, 6.263, 2.843], [4.56, 2.941, 4.411], [2.949, 1.463, 10.458], [6.236, 8.753, 1.245], [0.723, 2.705, 1.458], [10.714, 2.234, 4.743], [10.161, 6.382, 4.256], [1.908, 4.885, 5.824], [8.136, 0.53, 1.29], [3.505, 2.961, 7.619], [9.552, 8.482, 0.713], [8.438, 7.876, 6.024], [4.647, 8.309, 3.801]]}}, "run_times": ["melt and quench on the learned potential PET-MAD-S 1.6 (with VASP's single points, to correct its pressure), 6 runs (98 to 102 atoms): 7,390 to 12,454 s each on 4 vCPUs (AMD EPYC).", "r²SCAN+rVV10 relaxation in VASP, 6 runs (98 to 102 atoms): 874 to 1,801 s each on 16 vCPUs (AMD EPYC).", "r²SCAN response to a field in VASP, 4 runs (98 to 102 atoms): 1,545 to 3,071 s each on 16 vCPUs (AMD EPYC).", "r²SCAN+rVV10 force constants in VASP, 4 runs (98 to 102 atoms): 515 to 866 s each on 16 vCPUs (AMD EPYC).", "r²SCAN+rVV10 elastic constants in VASP, 6 runs (98 to 102 atoms): 950 to 1,437 s each on 16 vCPUs (AMD EPYC).", "HSE06 levels in VASP, 4 runs (98 to 102 atoms): 228 to 452 s each on 16 vCPUs (AMD EPYC, Intel Xeon).", "r²SCAN optical spectrum in VASP, 4 runs (98 to 102 atoms): 509 to 1,140 s each on 16 vCPUs (AMD EPYC, Intel Xeon).", "r²SCAN response to a field in VASP (again, by damped steps, as the Born charges had missed their sum rule) (98 atoms): 3,509 s on 16 vCPUs (AMD EPYC)."]}